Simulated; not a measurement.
{"formula": "Ba2CuZnFe2F14", "space_group": "C2/c", "property": "refractive index and optical absorption", "method": {"name": "r²SCAN+U by independent particles, moved to HSE06's gap, without excitons, local fields, phonons or spin–orbit coupling", "program": "dft", "known_error": "We have no test on magnets, and in our tests on 54 other crystals with direct gaps over 1.2 eV, it missed the refractive index measured below the gap by 3% on average."}, "notes": ["The onsets share the error of HSE06's gap. In our tests on 44 magnetic insulators of 3d metals, HSE06 missed the measured gap, mostly an edge of absorption, by 0.7 eV on average, and was usually too wide.", "Coordinates of k are in the reciprocal axes of the conventional cell.", "The remaining notes are on the crystal's structure and ground state.", "r²SCAN+U can choose the wrong magnetic order, or give one to a crystal that really has none."], "caution": "Some of these results are doubtful; see the notes after them.", "structure": {"cell": {"a": 13.99, "b": 5.195, "c": 14.488, "beta": 91.27}, "sites": [["Ba", "8f", 0.1868, 0.4293, 0.12], ["Cu", "4a", 0, 0, 0], ["Zn", "4e", 0, 0.9434, 0.25], ["Fe", "8f", 0.1178, 0.4835, 0.3728], ["F", "8f", 0.0055, 0.3851, 0.6635], ["F", "8f", 0.0498, 0.0682, 0.121], ["F", "8f", 0.0758, 0.3076, 0.4842], ["F", "8f", 0.1099, 0.1899, 0.2896], ["F", "8f", 0.1364, 0.2148, 0.953], ["F", "8f", 0.1714, 0.3092, 0.7752], ["F", "8f", 0.2534, 0.0975, 0.5899]], "relaxed_in": "r²SCAN+U (U = 2.5 eV on Fe)", "starting_structure": "a calculated one from the Materials Project"}, "values": {"refractive_index_at_long_wavelengths": 1.52, "electronic_permittivity": 2.32, "refractive_index_at_589_nm": 1.53, "refractive_index_at_589_nm_by_polarisation": {"at 18° from a": 1.52, "along b": 1.53, "at 20° from c": 1.54}, "birefringence_at_long_wavelengths": 0.017, "birefringence_at_589_nm": 0.018, "abbe_number": 81, "onset_of_direct_absorption_at_1_per_μm_eV": 6.46, "onset_above_band_gap_eV": 1.88, "onset_of_direct_absorption_at_10_per_μm_eV": 6.58, "direct_absorption_at_589_nm_per_μm": 0, "efficiency_of_an_ideal_solar_cell_0.5_μm_thick_by_direct_absorption_percent": 0.0}, "ground_state": {"method": "r²SCAN+U", "program": "dft", "energy_above_hull_meV_per_atom": 19, "magnetic_order": "ferrimagnetic", "kind_of_order_is_decided_in_this_method": false}, "notes_on_the_results": {"notes": ["Every transition is moved up by 3.39 eV, which makes the least direct gap 5.07 eV, as in HSE06. The band gap in HSE06 is 4.57 eV, and without a phonon or the flip of a spin nothing is absorbed between the two.", "The transition across r²SCAN+U's least direct gap, at the zone-boundary point k = (1, 0, 0), is forbidden or nearly so: its Kane energy 2|p|²/m is under 0.01 eV. No transition at that point up to 3.0 eV higher has a mean Kane energy of 1 eV.", "Direct absorption that is under 1 per μm, but can still matter in a thick piece, begins at the least direct gap of 5.07 eV.", "Some polarisation reaches 1 per μm at 5.09 eV, but from 5.14 to 6.44 eV none does, and only at 6.55 eV do they all. The first polarisation lies along b and the last at 42° from a, 90° apart. In between, the strongest absorption falls back to 0.00 per μm, at 5.30 eV.", "Up to 12 eV, the mean ε₂, smoothed by 0.1 eV, has peaks of 0.43 at 6.8 eV, 1.1 at 8.3 eV, 1.1 at 9.9 eV and 1.2 at 11.0 eV.", "The shift exceeds the gap that it corrects, so the strength of the absorption near the edge is uncertain. Where that absorption is strong, the index is uncertain too, even at long wavelengths. In a magnet one shift for all transitions is crude, and those within an ion's own shell, which colour many such crystals, are missing.", "A weaker band lies below the main absorption, and the onset at 1 per μm may be either's.", "The remaining notes are on the crystal's structure and ground state.", "The magnetic order is undecided, since the lowest states are too close to rank with confidence.", "The crystal has moments on Cu, which has no U, and in our tests on such compounds the gap in r²SCAN+U was typically a third of HSE06's."]}, "run_times": {"this_property": ["HSE06 single point with band energies (40 atoms, 15 k-points, bands at 5 k-points, spin-polarised): 67 s on 32 vCPUs (Intel Xeon).", "r²SCAN+U single point with independent-particle optics (40 atoms, 80 k-points, 40-point k-mesh for the optics, 345 bands, k·p interpolation between the k-points, spin-polarised): 3.0 min on 16 vCPUs (AMD EPYC).", "r²SCAN+U single point with independent-particle optics (40 atoms, 80 k-points, 1 k-point for the optics, 96 empty bands, spin-polarised): 2.2 min on 16 vCPUs (AMD EPYC).", "Together these used 2.0 vCPU-hours."]}}